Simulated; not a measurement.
{"material": "amorphous B₀.₆Ba₀.₄O₁.₁₁N₀.₁₂ on Si", "family": "amorphous insulators on silicon, germanium and other cubic channels", "design": {"channel": "Si", "host": "B", "guest": "Ba", "share": 0.4, "nitrogen": 0.1}, "what": "one cell of amorphous B₀.₆Ba₀.₄O₁.₁₁N₀.₁₂", "formula": "Ba20B30N6O56", "method": "Quenched from the melt with the learned potential PET-MAD, which also gave the vibrations, and relaxed with its cell in r²SCAN (our DFT code). The gap with vibrations is from one snapshot, so its difference from the gap at rest is noisy. A gap is at Γ. It passes over one filled level for every 20 anions, and up to as many empty ones that are spread over fewer than ten atoms. The optical permittivity is from r²SCAN in VASP.", "check_against_measurements": {"summary": "This method failed its check, against internal photoemission from one group on 12 channels and photoemission from seven groups on silicon. Between channels, a change in the insulator's conduction edge over the channel's valence edge was 0.68 eV off (root mean square), where 0.5 was allowed and predicting no change gives 0.70. A change of insulator was 0.69 eV off for electrons, against 0.64, and 0.87 for holes, against 0.92. Without silica, both were about twice as far off as predicting no change. Against internal photoemission, the conduction edges of insulators other than silica lay 0.5 eV too low on silicon, on average, and 0.5 eV too high on germanium. Barriers for holes were 0.7 eV too high on average, and Al₂O₃'s and HfO₂'s on silicon 0.9 to 2.3 eV too high. Nine of the alloy channels weren't compared, SiGe among them. The channel's gap, which the barrier for electrons subtracts, is unchecked, as are the density, the permittivity and the bonds.", "properties": {}}, "caveats": ["By our own rule, a cell is partly crystallised if its cations' strongest Bragg peak is over half a perfect crystal's. Glassy ones have 0.15 to 0.4 of it, and some lie between.", "The hybrid's gaps of these glasses can miss those of real films by about 2 eV either way. Silica's is 9.9 eV against a measured 8.9 (Afanas'ev and Stesmans, 2000)."], "quench_ps": 14.4, "partly_crystallised": false, "density_g_cm3": 3.415, "optical_permittivity_zz": 2.497, "gap_ev": {"r2scan": 3.934, "hse06": 4.913, "dielectric_dependent_pbe0": 6.963, "dielectric_dependent_pbe0_with_vibrations": 6.772}, "cations": {"B": {"anions_around": 2.633, "median_bond_angstrom": 1.354}, "Ba": {"anions_around": 6.75, "median_bond_angstrom": 2.737}}, "largest_force_left_ev_angstrom": 0.05, "structure_from_learned_potential": {"lattice_angstrom": [[12.603, 0.0, 0.0], [0.0, 12.603, 0.0], [0.0, 0.0, 12.603]], "sites_fractional": [["B", 0.5822, 0.2789, 0.2681], ["O", 0.8993, 0.9649, 0.4473], ["Ba", 0.9954, 0.7082, 0.8455], ["Ba", 0.1193, 0.2147, 0.5971], ["Ba", 0.5476, 0.5046, 0.4573], ["B", 0.9005, 0.2343, 0.4855], ["B", 0.9968, 0.3959, 0.7846], ["O", 0.5486, 0.1844, 0.3208], ["O", 0.8123, 0.2774, 0.0636], ["N", 0.3311, 0.6207, 0.3458], ["O", 0.7595, 0.5461, 0.9812], ["B", 0.2968, 0.373, 0.4824], ["Ba", 0.7897, 0.9196, 0.9715], ["O", 0.7916, 0.2078, 0.4956], ["O", 0.3741, 0.6266, 0.1533], ["O", 0.9519, 0.5947, 0.5305], ["O", 0.2502, 0.893, 0.4952], ["Ba", 0.0728, 0.0356, 0.9897], ["O", 0.6162, 0.3592, 0.8529], ["B", 0.7698, 0.4468, 0.6083], ["O", 0.6687, 0.784, 0.4278], ["O", 0.4252, 0.1615, 0.9315], ["B", 0.8828, 0.6185, 0.605], ["B", 0.3537, 0.1195, 0.6754], ["O", 0.399, 0.1028, 0.2324], ["O", 0.5565, 0.0035, 0.2693], ["O", 0.341, 0.7498, 0.0191], ["O", 0.2034, 0.7307, 0.8923], ["O", 0.0679, 0.8469, 0.705], ["O", 0.1204, 0.1576, 0.1514], ["B", 0.4957, 0.1007, 0.2723], ["B", 0.1744, 0.496, 0.1582], ["Ba", 0.6321, 0.4972, 0.1588], ["O", 0.3869, 0.6967, 0.7272], ["O", 0.7225, 0.9656, 0.6711], ["B", 0.6524, 0.9853, 0.7512], ["B", 0.3273, 0.1538, 0.9105], ["Ba", 0.0086, 0.7993, 0.5103], ["Ba", 0.9466, 0.4441, 0.0413], ["O", 0.9791, 0.3064, 0.7442], ["N", 0.3949, 0.0259, 0.6675], ["O", 0.0144, 0.3092, 0.2058], ["B", 0.4489, 0.6287, 0.6669], ["B", 0.489, 0.9642, 0.6502], ["O", 0.0142, 0.4831, 0.8307], ["O", 0.4666, 0.5262, 0.7027], ["B", 0.5762, 0.4339, 0.9056], ["B", 0.8818, 0.2101, 0.0153], ["B", 0.4049, 0.6111, 0.2608], ["Ba", 0.0386, 0.4785, 0.3862], ["O", 0.9622, 0.1453, 0.46], ["B", 0.7176, 0.7182, 0.368], ["N", 0.0963, 0.5638, 0.1705], ["O", 0.9405, 0.3291, 0.4957], ["B", 0.8506, 0.0166, 0.2206], ["B", 0.021, 0.9362, 0.7502], ["B", 0.8476, 0.597, 0.2554], ["O", 0.7441, 0.7201, 0.8839], ["B", 0.2366, 0.9903, 0.4739], ["O", 0.8661, 0.7118, 0.6532], ["O", 0.3868, 0.8119, 0.1949], ["O", 0.5088, 0.5974, 0.2818], ["O", 0.5187, 0.9242, 0.5567], ["O", 0.6307, 0.9978, 0.0941], ["O", 0.8534, 0.133, 0.9465], ["O", 0.1467, 0.6671, 0.4178], ["O", 0.9402, 0.6556, 0.2381], ["O", 0.6214, 0.3595, 0.328], ["N", 0.1975, 0.3573, 0.4581], ["O", 0.6307, 0.193, 0.5857], ["O", 0.2191, 0.0862, 0.4529], ["O", 0.2357, 0.9011, 0.9717], ["O", 0.3159, 0.2126, 0.6818], ["Ba", 0.3484, 0.5802, 0.8861], ["B", 0.3657, 0.733, 0.1277], ["O", 0.8413, 0.4942, 0.2203], ["Ba", 0.8185, 0.2881, 0.2696], ["Ba", 0.4971, 0.3231, 0.6781], ["Ba", 0.8554, 0.1148, 0.7419], ["O", 0.9918, 0.2262, 0.0345], ["O", 0.8091, 0.5333, 0.6448], ["Ba", 0.6624, 0.7631, 0.6596], ["Ba", 0.6363, 0.1864, 0.9847], ["O", 0.9786, 0.6618, 0.051], ["O", 0.499, 0.6668, 0.5762], ["O", 0.7416, 0.008, 0.2513], ["O", 0.5487, 0.9414, 0.7431], ["O", 0.0403, 0.036, 0.7121], ["O", 0.5896, 0.2808, 0.161], ["O", 0.6796, 0.0368, 0.8409], ["B", 0.2352, 0.6444, 0.3773], ["B", 0.0445, 0.231, 0.1386], ["O", 0.2408, 0.4213, 0.1505], ["O", 0.8925, 0.981, 0.1329], ["Ba", 0.2475, 0.241, 0.2775], ["N", 0.7606, 0.6436, 0.3118], ["B", 0.9229, 0.0562, 0.4025], ["O", 0.2305, 0.1378, 0.8955], ["B", 0.707, 0.2575, 0.5533], ["B", 0.0085, 0.634, 0.1494], ["Ba", 0.6813, 0.0165, 0.4677], ["B", 0.6448, 0.0014, 0.1987], ["N", 0.7109, 0.3689, 0.5782], ["O", 0.5294, 0.5006, 0.9633], ["O", 0.397, 0.3796, 0.5023], ["O", 0.905, 0.0804, 0.2955], ["B", 0.2517, 0.796, 0.9633], ["Ba", 0.2677, 0.8606, 0.7289], ["O", 0.9545, 0.922, 0.8387], ["Ba", 0.4439, 0.8039, 0.4079], ["B", 0.7503, 0.6327, 0.9328], ["Ba", 0.4094, 0.9707, 0.0751]]}, "structure_after_r2scan": {"lattice_angstrom": [[13.469, 0.368, 0.1], [0.368, 12.38, 0.202], [0.1, 0.202, 11.827]], "sites_fractional": [["B", 0.5913, 0.2735, 0.2641], ["O", 0.9215, 0.9621, 0.4988], ["Ba", 0.0311, 0.6877, 0.824], ["Ba", 0.1226, 0.1812, 0.5693], ["Ba", 0.5083, 0.4719, 0.4756], ["B", 0.8665, 0.2455, 0.5066], ["B", 0.9972, 0.3679, 0.7566], ["O", 0.5254, 0.1999, 0.3167], ["O", 0.8333, 0.2676, 0.0325], ["N", 0.3408, 0.6074, 0.3667], ["O", 0.7531, 0.545, 0.9664], ["B", 0.2694, 0.3525, 0.4723], ["Ba", 0.8384, 0.886, 0.0087], ["O", 0.7736, 0.2192, 0.5542], ["O", 0.3807, 0.6309, 0.1615], ["O", 0.9347, 0.5881, 0.5134], ["O", 0.2832, 0.8845, 0.4669], ["Ba", 0.1166, 0.0623, 0.9308], ["O", 0.5894, 0.325, 0.8662], ["B", 0.7474, 0.4796, 0.602], ["O", 0.67, 0.8008, 0.4312], ["O", 0.3538, 0.3341, 0.9076], ["B", 0.8782, 0.6255, 0.5977], ["B", 0.3253, 0.1012, 0.7367], ["O", 0.4122, 0.1198, 0.1925], ["O", 0.5477, 0.0125, 0.2733], ["O", 0.3495, 0.7572, 0.0146], ["O", 0.2177, 0.7251, 0.891], ["O", 0.102, 0.8192, 0.672], ["O", 0.111, 0.1557, 0.1363], ["B", 0.4914, 0.1138, 0.2562], ["B", 0.1523, 0.5131, 0.1146], ["Ba", 0.639, 0.5259, 0.1692], ["O", 0.4252, 0.6906, 0.7609], ["O", 0.7124, 0.9623, 0.6621], ["B", 0.6727, 0.9807, 0.7665], ["B", 0.3225, 0.2467, 0.9475], ["Ba", 0.0118, 0.7783, 0.4817], ["Ba", 0.9318, 0.4497, 0.0171], ["O", 0.9913, 0.2753, 0.7177], ["N", 0.3998, 0.0304, 0.736], ["O", 0.0076, 0.3159, 0.1837], ["B", 0.4605, 0.6168, 0.6837], ["B", 0.4931, 0.9773, 0.7022], ["O", 0.0031, 0.4593, 0.7994], ["O", 0.4478, 0.5073, 0.7034], ["B", 0.5658, 0.4072, 0.9225], ["B", 0.9082, 0.202, 0.9884], ["B", 0.4103, 0.6136, 0.2756], ["Ba", 0.0241, 0.4682, 0.3625], ["O", 0.9328, 0.1511, 0.5103], ["B", 0.7162, 0.7411, 0.3592], ["N", 0.0735, 0.576, 0.1346], ["O", 0.8906, 0.3349, 0.4547], ["B", 0.8239, 0.0114, 0.27], ["B", 0.0686, 0.9087, 0.7321], ["B", 0.8417, 0.6149, 0.2456], ["O", 0.7267, 0.7352, 0.8872], ["B", 0.2544, 0.9782, 0.432], ["O", 0.8878, 0.7124, 0.6593], ["O", 0.3999, 0.82, 0.193], ["O", 0.5086, 0.6112, 0.2989], ["O", 0.5068, 0.9251, 0.6048], ["O", 0.6435, 0.9817, 0.1016], ["O", 0.897, 0.1076, 0.9384], ["O", 0.1532, 0.6307, 0.4117], ["O", 0.9338, 0.6641, 0.2351], ["O", 0.6145, 0.3636, 0.318], ["N", 0.1838, 0.3397, 0.4253], ["O", 0.6003, 0.2372, 0.5876], ["O", 0.2253, 0.0728, 0.4026], ["O", 0.2587, 0.9072, 0.9299], ["O", 0.2584, 0.1778, 0.7368], ["Ba", 0.3534, 0.5582, 0.9217], ["B", 0.3754, 0.7402, 0.1283], ["O", 0.8377, 0.51, 0.2143], ["Ba", 0.8156, 0.2921, 0.255], ["Ba", 0.4457, 0.3038, 0.708], ["Ba", 0.8838, 0.0515, 0.7198], ["O", 0.006, 0.2404, 0.9982], ["O", 0.7835, 0.5705, 0.626], ["Ba", 0.6583, 0.7589, 0.6659], ["Ba", 0.6844, 0.1611, 0.9788], ["O", 0.947, 0.6894, 0.0333], ["O", 0.5101, 0.6532, 0.5857], ["O", 0.7192, 0.0151, 0.2813], ["O", 0.5678, 0.9817, 0.785], ["O", 0.1011, 0.0097, 0.7054], ["O", 0.636, 0.2466, 0.1649], ["O", 0.7304, 0.9982, 0.8549], ["B", 0.244, 0.6185, 0.3851], ["B", 0.0434, 0.2364, 0.1155], ["O", 0.2246, 0.4455, 0.0962], ["O", 0.8782, 0.9588, 0.197], ["Ba", 0.2494, 0.2407, 0.2306], ["N", 0.7551, 0.6748, 0.2854], ["B", 0.9067, 0.0587, 0.4515], ["O", 0.2962, 0.1578, 0.9886], ["B", 0.6858, 0.2864, 0.5774], ["B", 0.9872, 0.6492, 0.1307], ["Ba", 0.6363, 0.0543, 0.4853], ["B", 0.6395, 0.0, 0.2107], ["N", 0.6936, 0.3996, 0.5878], ["O", 0.5387, 0.4864, 0.9815], ["O", 0.3548, 0.3537, 0.5193], ["O", 0.8593, 0.0849, 0.3496], ["B", 0.2669, 0.7987, 0.9467], ["Ba", 0.2942, 0.838, 0.7004], ["O", 0.0015, 0.8982, 0.8228], ["Ba", 0.4669, 0.7993, 0.4094], ["B", 0.741, 0.6397, 0.9255], ["Ba", 0.426, 0.9711, 0.0366]]}, "run_times": ["r²SCAN and HSE06 on the channel's crystal in our DFT code (8 atoms): 26 s on 16 vCPUs (Intel Xeon).", "melt, quench and vibrations of the glass with PET-MAD, 6 runs (112 atoms): 2,874 to 3,070 s each on 4 vCPUs (AMD EPYC).", "r²SCAN relaxation of the glass in our DFT code, 6 runs (112 atoms): 888 to 1,437 s each on 16 vCPUs (Intel Xeon).", "levels of the glass in our DFT code, once with HSE06 and twice with dielectric-dependent PBE0, 6 runs (112 atoms): 399 to 1,462 s each on 16 vCPUs (Intel Xeon).", "melt and quench of the insulator on the channel with PET-MAD, 10 runs (233 atoms): 581 to 1,545 s each on 16 vCPUs (AMD EPYC, Intel Xeon).", "r²SCAN relaxation of the stack in our DFT code, 10 runs (233 atoms): 150 to 557 s each on 16 vCPUs (AMD EPYC, Intel Xeon)."]}